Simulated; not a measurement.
{"step": "Rh(Me-amd)(CO)2* + O* → Rh(Me-amd)(CO)* + CO2*", "covered_by": "O*, 16 in the cell, or 10.2 a nm²", "abbreviations": {"Me-amd": "N,N'-dimethylacetamidinate, C4H9N2"}, "face": "Rh(111)", "about": "Part of a network of reactions for the thermal atomic layer deposition of Rh on itself. The slab was cut from the crystal at rev-vdW-DF2's lattice (a = 3.811 Å), and is 6.6 Å thick, with its lowest 50% of atoms held. In rev-vdW-DF2's tests of this slab with Cl, CO and an adatom, a finer k-mesh than the energies' moved an energy of adsorption by up to 0.01 eV (0.6%), a wider cell (where the site was the same) by 0.04 eV (2.1%), and more held layers by 0.06 eV (3.0%), where the percentages are of those energies' mean size. The clean slab has no moment in rev-vdW-DF2, but r²SCAN+rVV10 has a magnetic state that is 3 meV an atom lower, which isn't used.", "method": "Plane-wave PAW DFT in our DFT code. rev-vdW-DF2 made the structures and vibrations, from starts that learned potentials proposed, and r²SCAN+rVV10, optB88-vdW and RPBE are single points on those structures. optB88-vdW is close kin to rev-vdW-DF2, so their agreement shows little. RPBE has no dispersion, so it binds large fragments too weakly, to the slab and to each other. A star marks what is adsorbed. Energies are electronic, with no zero-point energy unless they say so. PET-MAD ran with D3 dispersion. The slab is Rh100, with its lowest 50 atoms held, in a cell of 1.57 nm² by 25 Å, with a dipole correction. Its k-mesh is 2×2 shifted for structures and 3×3 for energies, which are extrapolated from a Gaussian smearing of 0.2 eV. Each energy had a search for lower electronic states. rev-vdW-DF2's also tested for a magnet, and the other methods have spin only where it found one. In a bond or a structure the slab's atoms are marked (s) and the layer's (l), and z is from the slab's highest atom under the layer alone. Atoms count as bonded within 1.22 times the sum of their covalent radii plus 0.1 Å, and hollows of different stacking aren't told apart. Wavenumbers are with the slab held still, so by the reduced mass the stretch of a bond to one of its atoms is too low, by up to about half where that atom is much the lighter. The layer is held still too, so the stretch of a heavy atom's bond to one of its light atoms can be several times too low. The layer's copies are spectators, and whatever the equation names is added to them. Every structure has that same count, which stay whole on the slab but are arranged anew, and its energy is taken against the layer alone, as its own search arranged it, which needn't be the lowest way. What is added can squeeze the spectators into the rest of a small cell, which can cost more than on a wide face at this coverage. Only a metal atom that is added, bare or in a complex, may bond to spectators, and not if one of its ligands is their like. Any other bond to one counts as another species, and so as another step. Whether such a layer would form, or last at a process's temperature, isn't tested here. Each reactant and product is at its lowest found, in a cell of its own with the whole layer. But Rh(Me-amd)(CO)2* was sought by landing the free molecule, so a lower form may lie behind a barrier. A path may pass through such a form, and the values still count from the given one.", "the_layer_alone_in_rev-vdW-DF2": {"copies_by_their_bonds": {"O to 3 Rh": 16}}, "search": "The learned potential PET-MAD began 18 scans and 40 guesses with the bonds half made, tried tops in 96 further arrangements of the spectators, and refined the lowest. DFT tried 2 of its lowest paths, and a lower one may exist. Moves between sites, of the spectators too, are taken to be faster than the step.", "known_errors": ["Against 15 barriers of small molecules on Ru, Rh, Ir and NiAl, derived from measurements (three are those of functionals that match molecular beams, one of them RPBE), the mean absolute error was 0.41 eV (46% of the mean size) in rev-vdW-DF2, 0.50 (55%) in r²SCAN+rVV10, 0.35 (39%) in optB88-vdW and 0.16 (18%) in RPBE. On average rev-vdW-DF2 put the 7 from the gas 0.56 eV (77%) too low, the 5 splittings on the surface 0.29 eV (31%) too low and the 3 recombinations 0.28 eV (22%) too high. In rev-vdW-DF2, 29 differences between them of over 0.2 eV (0.87 on average) were 58% off, and 86% had the right sign. So rev-vdW-DF2 missed our pass mark (0.2 eV and 25%, with differences under 50% off and 85% right in sign). RPBE met it. Trends between faces are barely tested. No measured case had a halogen, a precursor or a large ligand, or was on Mo or a silicide.", "In all 26 whole reactions that were checked against tabulated enthalpies (of metal halides, carbonyls and RuO₄), all four methods put the way from the gaseous precursor to the film too far uphill, by a mean 1.6 to 1.9 eV a molecule (47% to 57% of the mean size). Their spread doesn't show this error, and how it's shared among the steps is unknown.", "That check is of clean faces. Among spectators only two values were checked, water's binding among O on Ru and CO's barrier to burning among O on Rh (with 0.44 of a layer, against the measured 0.5), and the mean absolute error was 0.18 eV (20% of the mean size) in rev-vdW-DF2, 0.33 (37%) in r²SCAN+rVV10, 0.18 (21%) in optB88-vdW and 0.27 (30%) in RPBE. These are too few for a pass.", "A lower arrangement may exist. A fragment that is no step's reactant has seldom had such a start.", "Of 161 random states and tops on covered faces, a search twice as long from another seed found one lower by over 0.1 eV for 29 (18%), by 1.12 eV at most, and only a higher one for 25. It found one for 1 of the 2 that had none.", "In 14 random cases with no spin in the narrower cells, VASP's r²SCAN+rVV10 gave the saddles' heights over their two ends within 0.008 eV of this program's on average (1.0% of their mean size), and 0.04 eV at worst."], "outcome": "The top is a saddle that was converged on DFT's forces, with a negative curvature along its mode. DFT relaxations from its two sides gave the structures before and after it. Those could stop at 0.05 eV/Å, so either may be a shelf and no true minimum. It's the highest point of a path of several stages, not all of which DFT followed.", "top_above_the_reactants_eV": {"covered": {"rev-vdW-DF2": 1.39, "r²SCAN+rVV10": 1.59, "optB88-vdW": 1.29, "RPBE": 1.12, "range": "0.47 eV, 35% of their mean size (0.30 eV without RPBE)"}, "clean": {"rev-vdW-DF2": 1.62, "r²SCAN+rVV10": 1.78, "optB88-vdW": 1.55, "RPBE": 1.45}}, "rates": {"about": "By transition-state theory, at kT/h over the highest in free energy of the top and the two sides, with no tunnelling, diffusion or count of equivalent paths. Where two fragments meet, a constant is per site, and is to be multiplied by both coverages. The adsorbate's atoms vibrate harmonically on a rigid slab, with imaginary modes and those under 50 cm⁻¹ raised to that, which understates the entropy of what is loosely bound. They leave out the layer's own vibrations and the entropy of its arrangements. The products apart have no energy here, so no rise to them is counted.", "°C": [200, 300, 400], "forward": {"rev-vdW-DF2_zero_point_change_to_the_top_eV": -0.02, "rev-vdW-DF2_prefactor_over_the_top_at_300_°C_per_s": "9.9e+12", "log10_rate_constant_per_s": {"rev-vdW-DF2": [-1.6, 1.0, 2.8], "r²SCAN+rVV10": [-3.8, -0.8, 1.2], "optB88-vdW": [-0.6, 1.8, 3.5], "RPBE": [1.3, 3.3, 4.8], "range": [5.1, 4.1, 3.6], "range_without_RPBE": [3.2, 2.6, 2.3]}}}, "in_rev-vdW-DF2": {"apart": {"Rh(Me-amd)(CO)2*": "Rh to 3 Rh; N to 1 Rh; C to 1 Rh", "O*": "O to 3 Rh"}, "along_the_path": {"before": {"eV_against_the_top_on_the_structures_mesh": -0.62, "parting_Rh1–C17_Å": 1.88, "forming_C17–O21_Å": 2.49, "bonded": "N to 1 Rh; O to 3 Rh"}, "top": {"eV_against_the_top_on_the_structures_mesh": 0.0, "parting_Rh1–C17_Å": 1.95, "forming_C17–O21_Å": 1.5, "bonded": "Rh to 1 Rh; N to 1 Rh; O to 3 Rh"}, "after": {"eV_against_the_top_on_the_structures_mesh": -0.99, "parting_Rh1–C17_Å": 2.13, "forming_C17–O21_Å": 1.23, "bonded": "Rh to 1 Rh; N to 1 Rh"}}, "at_the_top": {"bonds_to_the_slab_Å": {"Rh1–Rh(s)": [2.85], "N12–Rh(s)": [2.18], "O21–Rh(s)": [2.07, 2.11, 2.13]}, "own_bonds_Å": {"Rh1–N6": 2.1, "C2–N6": 1.45, "N6–C7": 1.3, "C7–C8": 1.49, "Rh1–N12": 2.13, "C7–N12": 1.43, "N12–C13": 1.48, "Rh1–C17": 1.95, "C17–O18": 1.19, "Rh1–C19": 1.87, "C19–O20": 1.15, "C17–O21": 1.5}, "bader_charge_e": -0.15, "bader_charges_e": {"Rh1": 0.66, "C2": 0.35, "N6": -1.11, "C7": 0.95, "C8": -0.01, "N12": -0.95, "C13": 0.3, "C17": 1.24, "O18": -1.09, "C19": 1.02, "O20": -1.08, "O21": -0.86}, "work_function_eV": {"the_layer_alone": 6.56, "with_it": 5.45}, "wavenumbers_cm-1": "95i 39 44 75 85 90 101 109 113 145 152 156 203 210 235 251 278 284 304 333 348 354 392 425 459 475 500 553 564 586 614 693 774 925 988 1014 1075 1086 1098 1125 1131 1230 1348 1386 1390 1413 1417 1423 1429 1434 1449 1591 1777 2037 2920 2934 2940 2991 2995 3000 3036 3037 3054", "to_the_nearest_spectators_Å": ["H11–O(l) 2.28", "H9–O(l) 2.28", "N6–O(l) 2.51"], "structure_Å": "Rh1 0.00 0.00 2.58; C2 3.04 -0.39 3.87; H3 3.88 -1.07 3.68; H4 3.32 0.63 3.55; H5 2.83 -0.37 4.95; N6 1.85 -0.80 3.15; C7 1.56 -2.03 2.86; C8 2.28 -3.24 3.32; H9 3.35 -3.15 3.08; H10 2.19 -3.36 4.41; H11 1.91 -4.15 2.83; N12 0.33 -2.06 2.13; C13 -0.62 -3.02 2.75; H14 -0.31 -4.06 2.60; H15 -1.61 -2.89 2.30; H16 -0.69 -2.81 3.83; C17 -1.95 -0.09 2.57; O18 -2.84 0.00 3.34; C19 -0.14 1.76 3.20; O20 -0.26 2.81 3.66; O21 -2.23 -0.51 1.16; Rh(s) -0.83 0.29 -0.14; Rh(s) 0.46 -2.08 -0.04; Rh(s) -3.56 0.31 -0.26; Rh(s) -2.20 -2.06 -0.30; O(l) 1.66 -5.70 1.18; O(l) 4.38 -2.95 1.06; O(l) 3.06 -0.57 0.96"}}, "notes": ["Some of the clean face's values are from a cell of another width."], "doubts": ["Some of these results are doubtful; see the notes after them."], "notes_on_the_results": {"doubts": ["Rh(Me-amd)(CO)2* on the clean face has a ligand that touches its Rh only by another atom than the usual C, which is 2.60 Å away.", "Past the top the new bond has formed, but the products are still joined. DFT didn't follow the rest of the way, so the barrier may be too low.", "On the clean face, past the top the new bond has formed, but the products are still joined. DFT didn't follow the rest of the way, so the barrier may be too low."]}, "run_times": ["a search for a fragment's layers with the learned potential PET-MAD (133 atoms): 1,316 s on 16 vCPUs (AMD EPYC).", "anneals by molecular dynamics, and relaxations with a learned potential, and not DFT (116 atoms): 147 s on one shared H100.", "relaxations with a learned potential, and not DFT (116 atoms): 1 s on one shared H100.", "rev-vdW-DF2 relaxation of a slab in our DFT code, 4 runs (116 atoms): 80 to 96 s each on 16 vCPUs (AMD EPYC).", "rev-vdW-DF2 single point on a slab in our DFT code, with a search for lower electronic states, 4 runs (116 to 137 atoms): 46 to 1,232 s each on 16 vCPUs (AMD EPYC).", "a search for a fragment's poses with the learned potential PET-MAD (120 atoms): 2,304 s on 16 vCPUs (AMD EPYC).", "a search for a step's saddles with the learned potential PET-MAD, 2 runs (121 to 137 atoms): 3,421 to 5,756 s each on 16 vCPUs (AMD EPYC).", "a search for a fragment's poses among spectators with the learned potential PET-MAD (136 atoms): 1,751 s on 16 vCPUs (Intel Xeon).", "rev-vdW-DF2 search for a saddle and its ends in our DFT code, with the learned potential PET-MAD choosing the steps (137 atoms): 3,014 s on 16 vCPUs (Intel Xeon).", "r²SCAN+rVV10 single point on a slab in our DFT code, with a search for lower electronic states, 2 runs (116 to 137 atoms): 272 to 489 s each on 16 vCPUs (AMD EPYC).", "optB88-vdW single point on a slab in our DFT code, with a search for lower electronic states, 2 runs (116 to 137 atoms): 91 to 314 s each on 16 vCPUs (AMD EPYC, Intel Xeon).", "RPBE single point on a slab in our DFT code, with a search for lower electronic states, 2 runs (116 to 137 atoms): 90 to 401 s each on 16 vCPUs (Intel Xeon).", "rev-vdW-DF2 force constants of an adsorbate by finite differences in our DFT code, 4 runs (137 atoms): 1,360 to 2,243 s each on 16 vCPUs (AMD EPYC, Intel Xeon)."]}